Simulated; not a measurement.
{"formula": "Y2AuGa", "space_group": "Amm2", "property": "orbital make-up of the electronic states", "method": {"name": "r²SCAN, with Löwdin's projections of the states", "program": "our DFT code", "known_error": "In our tests on 61 crystals, our DFT code and VASP agreed within 0.05 eV on a centre and 1 point on a share nine times in ten, but another choice of orbitals often changes a share by 10 to 60% of itself, and typically moves a centre by 0.1 eV, or by 0.3 for an early metal's d and 0.7 for a metal's p."}, "notes": ["Our DFT code projects the states on free atoms' orbitals, made orthogonal by Löwdin's method, and our own script averages over energy, so counts and shares are approximate.", "A shell's centre is the mean energy of the middle 80% of its filled states, over all its element's atoms, and its marks are the means around their 10% and 90% points. Its count includes its share of the bonds, so a formally empty shell has one too.", "Energies are from the Fermi level, and states are counted down to −12 eV, or −17 for Y 4d, Ga 4s and Ga 4p. A shell may have gaps between its marks, so its centre is a mean and needn't be a level. Weight in a distant band can pull a mark far out, and the centre too.", "Densities of states are of both spins, and are converged to about 5%, except beside narrow peaks and in dips. Those at the Fermi level are averaged over about 0.1 eV, so beside a steep edge they take in its tail.", "The rest of the states lies in shells that aren't named, such as most elements' outer s, or in no orbital, as between the atoms. Most metals' empty p shells aren't projected on, so their neighbours' counts and shares take in part of that weight.", "The d shell of Y is wide enough to take in part of the neighbours' states, so its weight in the filled states and at the Fermi level can be too high.", "These states are calculated without spin–orbit coupling, which would split Au 5d."], "structure": {"cell": {"a": 4.461, "b": 3.853, "c": 11.091}, "sites": [["Y", "2a", 0, 0, 0], ["Y", "2b", 0.5, 0, 0.2826], ["Au", "2a", 0, 0, 0.7208], ["Ga", "2b", 0.5, 0, 0.5599]], "relaxed_in": "r²SCAN", "starting_structure": "a calculated one from the Open Quantum Materials Database"}, "values": {"filled_shells": {"Y 4d": {"electrons_per_atom": 2.0, "centre_eV": -2.09, "lower_mark_eV": -5.8, "upper_mark_eV": -0.3}, "Au 5d": {"electrons_per_atom": 9.5, "centre_eV": -5.11, "lower_mark_eV": -5.5, "upper_mark_eV": -4.4}, "Ga 4s": {"electrons_per_atom": 1.2, "centre_eV": -6.27, "lower_mark_eV": -7.7, "upper_mark_eV": -3.2}, "Ga 4p": {"electrons_per_atom": 2.6, "centre_eV": -1.78, "lower_mark_eV": -5.1, "upper_mark_eV": -0.4}}, "states_at_the_fermi_level_per_eV_per_atom": 0.58, "mean_states_per_eV_per_atom_in_ranges_from_the_fermi_level": {"−1.5 to 0 eV": 0.71, "−0.3 to 0 eV": 0.68, "0 to 0.3 eV": 0.57, "0 to 1.5 eV": 0.75}, "shares_at_the_fermi_level_percent": {"Y 4d": 62, "Ga 4p": 19, "Au 5d": 3, "the rest": 16}, "states_at_the_fermi_level_per_eV_per_atom_of_its_element": {"Y 4d": 0.72, "Au 5d": 0.064, "Ga 4s": 0.011, "Ga 4p": 0.43}}, "ground_state": {"method": "r²SCAN", "program": "our DFT code", "energy_above_hull_meV_per_atom": 32, "magnetic_order": "none"}, "notes_on_the_results": {"notes": ["Within 1.5 eV of the Fermi level the density of states, per eV and atom and averaged over about 0.1 eV, is highest (0.94) at +1.00 eV. Within 1.5 eV of the Fermi level it is lowest (0.47) at the lower end of that range."]}, "run_times": {"this_property": ["Our DFT code, r²SCAN single point with density of states (4 atoms, 800 k-points, 4,860-point k-mesh for the density of states): 22 s on 16 vCPUs (AMD EPYC)."]}}